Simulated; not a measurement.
{"formula": "Zr3Ni3Bi4", "space_group": "I-43d", "property": "refractive index and optical absorption", "method": {"name": "r²SCAN with spin–orbit coupling, by independent particles, with the shift that would give HSE06's gap without the coupling, and without excitons, local fields or phonons", "program": "dft", "known_error": "In our tests it missed 15 measured gaps of compounds of Tl, Pb or Bi by 0.4 eV on average, mostly too low, and eight refractive indices were 4% too high."}, "notes": ["Each transition is smeared by 0.1 eV, which limits how well an onset is placed.", "The onsets share the error of HSE06's gap. In our tests on eight compounds of Cr, Fe, Co or Ni without moments, HSE06's gap was always wider than the measured one, by 0.5 to 2.3 eV, about as much as it lay above plain r²SCAN's.", "The remaining notes are on the crystal's structure and ground state.", "Without spin–orbit coupling, the gap in r²SCAN of a compound of Pb, Bi or Po can be far wider than the real one, as it is in PbTe and Bi₂Te₃.", "With spin–orbit coupling a gap in r²SCAN is usually too narrow, so it needn't be nearer the real one than the gap without."], "caution": "Some of these results are doubtful; see the notes after them.", "values": {"refractive_index_at_long_wavelengths": 5.77, "electronic_permittivity": 33.3, "refractive_index_at_589_nm": 4.65, "abbe_number": null, "onset_of_direct_absorption_at_1_per_μm_eV": 0.74, "onset_above_band_gap_eV": 0.25, "onset_of_direct_absorption_at_10_per_μm_eV": 0.99, "direct_absorption_at_589_nm_per_μm": 79, "efficiency_of_an_ideal_solar_cell_0.5_μm_thick_by_direct_absorption_percent": 12.3}, "structure": {"cell": {"a": 9.31}, "sites": [["Zr", "12a", 0.375, 0, 0.25], ["Ni", "12b", 0.875, 0, 0.25], ["Bi", "16c", 0.0837, 0.0837, 0.0837]], "relaxed_in": "r²SCAN", "starting_structure": "a calculated one from the Open Quantum Materials Database"}, "ground_state": {"method": "r²SCAN", "program": "dft", "energy_above_hull_meV_per_atom": 65, "magnetic_order": "none"}, "notes_on_the_results": {"notes": ["Every transition is moved up by 0.10 eV, which without the coupling would make the least direct gap 0.86 eV, as in HSE06. The coupling narrows r²SCAN's least direct gap by 0.14 eV, to 0.61 eV, which the shift makes 0.72 eV. It narrows r²SCAN's band gap by 0.13 eV, and the same change turns the 0.62 eV in HSE06 into 0.49 eV.", "Up to 8 eV, the mean ε₂, smoothed by 0.1 eV, has a peak of 40 at 1.4 eV.", "Light of 589 nm lies above the direct gap, so the index there is the real part of a complex one, which we haven't tested and which can change fast with the wavelength. The index doesn't rise from 656 nm to 486, where it is 5.14 and 3.80, so it has no Abbe number.", "Sunlight (AM1.5G) offers 66.8 mA/cm² above the band gap of 0.49 eV, of which a film 500 nm thick on a mirror, with no reflection at its front, absorbs 58.2 by direct transitions. With only the radiative loss of a perfect absorber with that gap, a film's efficiency would be 12.3%.", "Without the coupling, by the same functional and shift, absorption would reach 1 per μm at 0.86 eV, which is 0.24 eV above its band gap of 0.62 eV; at 589 nm the absorption would be 85 per μm and the index 4.68; a film's efficiency would be 16.4%.", "The remaining notes are on the crystal's structure and ground state.", "The ground state's band edges weren't searched for again with spin–orbit coupling, so its gap with that may be too wide."]}, "run_times": {"this_property": ["r²SCAN single point (20 atoms, 3×3×3 k-mesh): 11 s on 4 vCPUs (AMD EPYC).", "HSE06 single point with band energies (20 atoms, 32 k-points, bands at 2 k-points): 71 s on 16 vCPUs (AMD EPYC).", "r²SCAN+SOC single point with band energies (20 atoms, 32 k-points, with a search for the band edges over many further k-points): 42 s on 16 vCPUs (AMD EPYC).", "r²SCAN+SOC ground state and band symmetries (20 atoms, 4×4×4 k-mesh): 3.1 min on 16 vCPUs (AMD EPYC).", "r²SCAN+SOC single point with independent-particle optics (20 atoms, 5×5×5 k-mesh, 20×20×20 k-mesh for the optics, 576 bands): 47 min on 16 vCPUs (AMD EPYC).", "r²SCAN single point with independent-particle optics (20 atoms, 5×5×5 k-mesh, 20×20×20 k-mesh for the optics, 288 bands): 5.8 min on 16 vCPUs (AMD EPYC).", "r²SCAN single point with independent-particle optics (20 atoms, 5×5×5 k-mesh, 288 bands, k·p interpolation between the k-points): 2.9 min on 4 vCPUs (AMD EPYC).", "Together these used 16 vCPU-hours."]}}